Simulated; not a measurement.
{"formula": "Ba12SrAg6", "space_group": "Im-3", "property": "Bader charges", "method": {"name": "r²SCAN, with Bader's analysis of the density", "program": "our DFT code", "known_error": "In our tests on over 100 crystals, our DFT code's and VASP's mean charges of an element differed by 0.01 e in the median, and by about 0.3 e at most, in perchlorates, where our DFT code's match a calculation with all the electrons."}, "notes": ["A Bader charge is not an oxidation state: in a salt it's usually smaller, and in an alloy it also counts how the atoms share the space.", "Our own script averages the atoms' charges, and gives any maximum of the density on a bond between two like atoms of a non-metal or metalloid to those atoms.", "The remaining notes are on the crystal's structure and ground state.", "r²SCAN can give a metal moments that are too large, or that the real one lacks, and can choose the wrong order."], "caution": "Some of these results are doubtful; see the notes after them.", "values": {"mean_charges_e": null}, "structure": {"cell": {"a": 12.243}, "sites": [["Ba", "24g", 0, 0.1818, 0.3159], ["Sr", "2a", 0, 0, 0], ["Ag", "12e", 0.116, 0, 0.5]], "relaxed_in": "r²SCAN", "starting_structure": "a calculated one from the Alexandria database"}, "ground_state": {"method": "r²SCAN", "program": "our DFT code", "energy_above_hull_meV_per_atom": 19, "magnetic_order": "ferromagnetic", "kind_of_order_is_decided_in_this_method": false}, "notes_on_the_results": {"notes": ["A run for this analysis departs from the ground state's: a moment differs by 0.84 μB. So one of the two isn't converged, or they are in different states. For that reason its figures, which follow, don't count as the crystal's values.", "Bader charges, in e, as each element's mean: Ba +0.80, Sr −1.40 and Ag −1.37.", "The atoms' regions have mean volumes, in Å³, of: Ba 45.3, Sr 99.0 and Ag 45.8.", "The remaining notes are on the crystal's structure and ground state.", "The magnetic order is undecided, since no order with opposed spins was tried."]}, "run_times": {"this_property": ["Our DFT code, r²SCAN single point with Bader charges, 2 runs (19 atoms, 5×5×5 k-mesh, spin-polarised): 78 to 87 s each on 16 vCPUs (AMD EPYC)."]}}